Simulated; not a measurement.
{"material": "amorphous B₁O₀.₉₁N₀.₃₉ on InAs", "family": "amorphous insulators on silicon, germanium and other cubic channels", "design": {"channel": "InAs", "host": "B", "guest": null, "share": 0.3, "nitrogen": 0.3}, "what": "one periodic stack of amorphous B₁O₀.₉₁N₀.₃₉ and InAs(001), with two interfaces", "formula": "In48As40B91N39O90", "method": "A stack is periodic, with two abrupt interfaces on InAs(001), and has no native oxide, interlayer, hydrogen or fixed charge. Both of the channel's faces end in In. The insulator has just enough extra anions to take the electrons of the faces' cut bonds. The insulator was melted and quenched between the faces by the learned potential PET-MAD, with every mass set to 25 u, under restraints that keep the channel whole, its back bonds free of anions, the anions apart and the film unpolarised. Then r²SCAN relaxed it for up to about eight steps at one k-point, with the channel's inner planes held, and lined up the two sides by the potentials at their atoms. The insulator's edges are medians over 6 cells of the glass alone, which PET-MAD quenched and r²SCAN relaxed. They are from PBE0 with 1/ε∞ of exact exchange, in one snapshot of PET-MAD's zero-point and 300 K vibrations. The channel's edges are HSE06's at r²SCAN's lattice, with the valence edge raised as spin–orbit coupling raises r²SCAN's. The code is our DFT code, but for the channel's lattice and spin–orbit shift and the glass's ε∞, which are VASP's.", "check_against_measurements": {"summary": "This method failed its check, against internal photoemission from one group on 12 channels and photoemission from seven groups on silicon. Between channels, a change in the insulator's conduction edge over the channel's valence edge was 0.68 eV off (root mean square), where 0.5 was allowed and predicting no change gives 0.70. A change of insulator was 0.69 eV off for electrons, against 0.64, and 0.87 for holes, against 0.92. Without silica, both were about twice as far off as predicting no change. Against internal photoemission, the conduction edges of insulators other than silica lay 0.5 eV too low on silicon, on average, and 0.5 eV too high on germanium. Barriers for holes were 0.7 eV too high on average, and Al₂O₃'s and HfO₂'s on silicon 0.9 to 2.3 eV too high. Nine of the alloy channels weren't compared, SiGe among them. The channel's gap, which the barrier for electrons subtracts, is unchecked, as are the density, the permittivity and the bonds.", "properties": {}}, "caveats": ["The potential feels no long-range field, and it sets where the ions near the interface end up, and so the interface's dipole. Melting eight pairs again in r²SCAN moved their mean barriers by up to 0.7 eV, and the standard errors leave that out.", "A stack has a gap if r²SCAN gives it over 0.3 eV at its one k-point. The others are averaged in, and the mean is unsound if they are the majority.", "By our own rule, a cell is partly crystallised if its cations' strongest Bragg peak is over half a perfect crystal's. Glassy ones have 0.15 to 0.4 of it, and some lie between.", "The hybrid's gaps of these glasses can miss those of real films by about 2 eV either way. Silica's is 9.9 eV against a measured 8.9 (Afanas'ev and Stesmans, 2000)."], "this_stack": {"electron_barrier_ev": null, "hole_barrier_ev": null, "r2scan_gap_at_one_k_point_ev": 0.02}, "mean_of_all_stacks": {"electron_barrier_ev": null, "hole_barrier_ev": null, "percent_with_a_gap": 10.0}, "partly_crystallised": false, "strongest_bragg_peak_of_the_cations": 0.091, "mean_atom_of_the_channel_faces": {"bonds_to_insulator_anions": 1.938, "bonds_to_insulator_cations": 0.062, "bonds_along_the_face": 0.0, "share_with_under_four_bonds": 0.125}, "largest_force_left_ev_angstrom": 0.098, "quench_ps": 14.1, "structure_from_learned_potential": {"lattice_angstrom": [[12.219, 0.0, 0.0], [0.0, 12.219, 0.0], [0.0, 0.0, 35.291]], "sites_fractional": [["In", 0.9945, 0.9923, 0.4294], ["In", 0.2436, 0.2843, 0.4316], ["In", 0.0306, 0.5283, 0.4282], ["In", 0.2593, 0.7344, 0.4205], ["In", 0.527, 0.0513, 0.4285], ["In", 0.7501, 0.2433, 0.4367], ["In", 0.5052, 0.4999, 0.4326], ["In", 0.7739, 0.7778, 0.4363], ["As", 0.127, 0.3901, 0.3827], ["As", 0.3643, 0.1385, 0.3921], ["As", 0.1288, 0.8727, 0.3877], ["As", 0.3914, 0.6157, 0.3834], ["As", 0.6333, 0.3763, 0.3922], ["As", 0.8766, 0.1288, 0.3902], ["As", 0.6255, 0.8826, 0.3941], ["As", 0.875, 0.6328, 0.3932], ["In", 0.9999, 0.2503, 0.3452], ["In", 0.2525, 0.0033, 0.346], ["In", 0.0009, 0.7507, 0.3451], ["In", 0.2557, 0.5049, 0.3413], ["In", 0.5014, 0.2549, 0.3472], ["In", 0.7523, 0.0027, 0.3464], ["In", 0.5093, 0.7586, 0.3452], ["In", 0.7511, 0.5014, 0.3468], ["As", 0.125, 0.125, 0.3029], ["As", 0.375, 0.375, 0.3029], ["As", 0.125, 0.625, 0.3029], ["As", 0.375, 0.875, 0.3029], ["As", 0.625, 0.125, 0.3029], ["As", 0.875, 0.375, 0.3029], ["As", 0.625, 0.625, 0.3029], ["As", 0.875, 0.875, 0.3029], ["In", 0.0, 0.0, 0.2597], ["In", 0.25, 0.25, 0.2597], ["In", 0.0, 0.5, 0.2597], ["In", 0.25, 0.75, 0.2597], ["In", 0.5, 0.0, 0.2597], ["In", 0.75, 0.25, 0.2597], ["In", 0.5, 0.5, 0.2597], ["In", 0.75, 0.75, 0.2597], ["As", 0.125, 0.375, 0.2164], ["As", 0.375, 0.125, 0.2164], ["As", 0.125, 0.875, 0.2164], ["As", 0.375, 0.625, 0.2164], ["As", 0.625, 0.375, 0.2164], ["As", 0.875, 0.125, 0.2164], ["As", 0.625, 0.875, 0.2164], ["As", 0.875, 0.625, 0.2164], ["In", 0.0, 0.25, 0.1731], ["In", 0.25, 0.0, 0.1731], ["In", 0.0, 0.75, 0.1731], ["In", 0.25, 0.5, 0.1731], ["In", 0.5, 0.25, 0.1731], ["In", 0.75, 0.0, 0.1731], ["In", 0.5, 0.75, 0.1731], ["In", 0.75, 0.5, 0.1731], ["As", 0.125, 0.125, 0.1298], ["As", 0.375, 0.375, 0.1298], ["As", 0.125, 0.625, 0.1298], ["As", 0.375, 0.875, 0.1298], ["As", 0.625, 0.125, 0.1298], ["As", 0.875, 0.375, 0.1298], ["As", 0.625, 0.625, 0.1298], ["As", 0.875, 0.875, 0.1298], ["In", 0.0012, 0.9995, 0.0884], ["In", 0.2437, 0.2581, 0.0872], ["In", 0.0024, 0.4951, 0.0853], ["In", 0.237, 0.7574, 0.0892], ["In", 0.5113, 0.9947, 0.0869], ["In", 0.7481, 0.2513, 0.0866], ["In", 0.5085, 0.4918, 0.0877], ["In", 0.7603, 0.7431, 0.0861], ["As", 0.1443, 0.3955, 0.0395], ["As", 0.3832, 0.1321, 0.0483], ["As", 0.1206, 0.8764, 0.0409], ["As", 0.3719, 0.6285, 0.0536], ["As", 0.6385, 0.3824, 0.0399], ["As", 0.8727, 0.1166, 0.0443], ["As", 0.6409, 0.8714, 0.0419], ["As", 0.8824, 0.6204, 0.0376], ["In", 0.0189, 0.2459, 0.0144], ["In", 0.2995, 0.9655, 0.0153], ["In", 0.0146, 0.7446, 0.9918], ["In", 0.3535, 0.5098, 0.9941], ["In", 0.5083, 0.2493, 0.0039], ["In", 0.7983, 0.9554, 0.9979], ["In", 0.4932, 0.7465, 0.0078], ["In", 0.7061, 0.5626, 0.9951], ["O", 0.3126, 0.8943, 0.8717], ["O", 0.1293, 0.2322, 0.6347], ["B", 0.8565, 0.6451, 0.6466], ["O", 0.1146, 0.6204, 0.8402], ["B", 0.3649, 0.4106, 0.4936], ["B", 0.0771, 0.0681, 0.8196], ["O", 0.7588, 0.0058, 0.7579], ["B", 0.1666, 0.9936, 0.4968], ["N", 0.1067, 0.3548, 0.5821], ["B", 0.8381, 0.7171, 0.5816], ["O", 0.4445, 0.7969, 0.7955], ["N", 0.506, 0.6238, 0.4741], ["B", 0.5117, 0.1022, 0.623], ["O", 0.1238, 0.401, 0.6953], ["O", 0.8166, 0.4011, 0.8443], ["O", 0.7791, 0.7126, 0.6677], ["N", 0.3398, 0.5624, 0.5683], ["B", 0.3111, 0.3736, 0.8441], ["B", 0.5954, 0.4529, 0.7781], ["O", 0.0472, 0.6299, 0.9029], ["N", 0.9838, 0.3222, 0.5215], ["O", 0.5895, 0.5533, 0.7607], ["B", 0.1387, 0.7679, 0.5485], ["O", 0.086, 0.1259, 0.5791], ["B", 0.6798, 0.6273, 0.9103], ["B", 0.3144, 0.2891, 0.9509], ["B", 0.8116, 0.7442, 0.9513], ["O", 0.4021, 0.8938, 0.5027], ["N", 0.3274, 0.4719, 0.8209], ["O", 0.8085, 0.5505, 0.6285], ["B", 0.8487, 0.8886, 0.497], ["B", 0.2008, 0.6725, 0.7842], ["N", 0.0836, 0.8851, 0.6919], ["O", 0.8771, 0.9061, 0.8338], ["N", 0.6819, 0.6166, 0.5184], ["B", 0.7285, 0.066, 0.8894], ["O", 0.5424, 0.9129, 0.8345], ["B", 0.5765, 0.4804, 0.5993], ["B", 0.437, 0.9904, 0.5192], ["O", 0.8688, 0.657, 0.5448], ["B", 0.946, 0.1157, 0.9514], ["B", 0.1548, 0.3315, 0.6174], ["B", 0.2044, 0.9686, 0.7814], ["B", 0.6072, 0.111, 0.4963], ["O", 0.1297, 0.9606, 0.6276], ["O", 0.9476, 0.7507, 0.8006], ["B", 0.7419, 0.4711, 0.6423], ["N", 0.144, 0.673, 0.5271], ["B", 0.0587, 0.3633, 0.719], ["O", 0.4638, 0.1605, 0.595], ["B", 0.2835, 0.0354, 0.7223], ["B", 0.8702, 0.8292, 0.8056], ["O", 0.9618, 0.1416, 0.6308], ["O", 0.5367, 0.1973, 0.7942], ["B", 0.0759, 0.9152, 0.5967], ["N", 0.3523, 0.2504, 0.9151], ["B", 0.5293, 0.8694, 0.7988], ["O", 0.2724, 0.0723, 0.6847], ["B", 0.8962, 0.0068, 0.8494], ["O", 0.8367, 0.324, 0.4758], ["N", 0.031, 0.1829, 0.9561], ["B", 0.719, 0.505, 0.5156], ["B", 0.9599, 0.1403, 0.6695], ["O", 0.5831, 0.1762, 0.9594], ["B", 0.8635, 0.032, 0.7481], ["N", 0.5762, 0.5693, 0.914], ["N", 0.3107, 0.7241, 0.4861], ["N", 0.6252, 0.4898, 0.6361], ["O", 0.2218, 0.3995, 0.6376], ["B", 0.1401, 0.2681, 0.8238], ["B", 0.3069, 0.8405, 0.4974], ["B", 0.1561, 0.9033, 0.6591], ["O", 0.1355, 0.7301, 0.9517], ["B", 0.6318, 0.1796, 0.8128], ["B", 0.3028, 0.8013, 0.8942], ["O", 0.1011, 0.6772, 0.6986], ["O", 0.2705, 0.4539, 0.5115], ["O", 0.1507, 0.5812, 0.5883], ["N", 0.1335, 0.8434, 0.5727], ["O", 0.7776, 0.8266, 0.7837], ["O", 0.7764, 0.5423, 0.7484], ["B", 0.1839, 0.1206, 0.5608], ["O", 0.7716, 0.9778, 0.4976], ["O", 0.1153, 0.7327, 0.7703], ["O", 0.8957, 0.7118, 0.6128], ["B", 0.3851, 0.0481, 0.6852], ["O", 0.8636, 0.0558, 0.9529], ["N", 0.063, 0.3426, 0.8126], ["O", 0.1413, 0.157, 0.8165], ["O", 0.3912, 0.5496, 0.9395], ["B", 0.6081, 0.2035, 0.9238], ["B", 0.7567, 0.0407, 0.5292], ["O", 0.7796, 0.7808, 0.4975], ["B", 0.5743, 0.5993, 0.634], ["N", 0.9591, 0.6286, 0.7439], ["B", 0.3445, 0.4783, 0.5411], ["O", 0.6703, 0.1136, 0.5284], ["O", 0.4152, 0.7994, 0.6437], ["B", 0.0407, 0.3412, 0.5546], ["N", 0.9871, 0.323, 0.7447], ["B", 0.7121, 0.9089, 0.7706], ["B", 0.1338, 0.6942, 0.9153], ["B", 0.3351, 0.812, 0.8025], ["B", 0.9942, 0.6386, 0.7042], ["B", 0.4996, 0.5706, 0.9448], ["B", 0.331, 0.3269, 0.7351], ["B", 0.8798, 0.3684, 0.5067], ["B", 0.5618, 0.9845, 0.6507], ["O", 0.394, 0.0061, 0.7221], ["O", 0.2072, 0.266, 0.9619], ["O", 0.1526, 0.6382, 0.4568], ["O", 0.9314, 0.9529, 0.7333], ["N", 0.4759, 0.6743, 0.5336], ["O", 0.3635, 0.9861, 0.9283], ["O", 0.8973, 0.8796, 0.4585], ["B", 0.6113, 0.991, 0.8473], ["N", 0.1105, 0.047, 0.4665], ["B", 0.8819, 0.549, 0.7604], ["O", 0.3993, 0.0218, 0.5531], ["O", 0.0103, 0.5308, 0.5469], ["B", 0.0351, 0.5939, 0.8661], ["N", 0.4401, 0.418, 0.5255], ["B", 0.0615, 0.1639, 0.6149], ["B", 0.9077, 0.955, 0.5589], ["N", 0.9204, 0.4734, 0.79], ["B", 0.5751, 0.5876, 0.8735], ["B", 0.1384, 0.2015, 0.9403], ["O", 0.9265, 0.8922, 0.5272], ["O", 0.7004, 0.1606, 0.9067], ["B", 0.5551, 0.4143, 0.5343], ["B", 0.6821, 0.6962, 0.6831], ["N", 0.7831, 0.3763, 0.6594], ["N", 0.8997, 0.2203, 0.6914], ["O", 0.0204, 0.0677, 0.6894], ["B", 0.7587, 0.7105, 0.5296], ["N", 0.5219, 0.587, 0.5971], ["N", 0.217, 0.7245, 0.8868], ["O", 0.2947, 0.6559, 0.6261], ["N", 0.1394, 0.254, 0.4783], ["O", 0.5839, 0.8816, 0.661], ["O", 0.2353, 0.2953, 0.8457], ["B", 0.4892, 0.2716, 0.7703], ["B", 0.9048, 0.5507, 0.5382], ["N", 0.2264, 0.8083, 0.6644], ["B", 0.0072, 0.7033, 0.7715], ["O", 0.3798, 0.3435, 0.9766], ["N", 0.4115, 0.3824, 0.8669], ["O", 0.6106, 0.0445, 0.6213], ["B", 0.101, 0.5891, 0.5545], ["B", 0.9277, 0.2244, 0.7324], ["O", 0.377, 0.3863, 0.4566], ["O", 0.3265, 0.0892, 0.8731], ["B", 0.8948, 0.4725, 0.831], ["B", 0.5685, 0.6372, 0.5095], ["O", 0.666, 0.6871, 0.7215], ["B", 0.26, 0.598, 0.5958], ["N", 0.8702, 0.8223, 0.9677], ["B", 0.3367, 0.9897, 0.8902], ["O", 0.6507, 0.0756, 0.8257], ["O", 0.5326, 0.3733, 0.7629], ["N", 0.8323, 0.4721, 0.522], ["B", 0.3854, 0.8858, 0.9461], ["O", 0.9697, 0.9441, 0.5907], ["B", 0.1364, 0.1425, 0.489], ["B", 0.4453, 0.3061, 0.8952], ["O", 0.2937, 0.9076, 0.7886], ["O", 0.227, 0.5741, 0.7693], ["O", 0.9816, 0.072, 0.8395], ["O", 0.5518, 0.2804, 0.9017], ["B", 0.1966, 0.6687, 0.4904], ["N", 0.1854, 0.0847, 0.5221], ["O", 0.3961, 0.2449, 0.7523], ["N", 0.3177, 0.3366, 0.6964], ["O", 0.7129, 0.2538, 0.8202], ["N", 0.4689, 0.0558, 0.658], ["B", 0.1345, 0.7763, 0.6892], ["O", 0.6775, 0.641, 0.8704], ["O", 0.6609, 0.4411, 0.8091], ["O", 0.2037, 0.0297, 0.7485], ["O", 0.4997, 0.5658, 0.8464], ["O", 0.2763, 0.3934, 0.7611], ["O", 0.1139, 0.9717, 0.8042], ["B", 0.2844, 0.1703, 0.8963], ["B", 0.84, 0.3025, 0.674], ["N", 0.7534, 0.6585, 0.9395], ["B", 0.4194, 0.6718, 0.4965], ["O", 0.8997, 0.1388, 0.7548], ["O", 0.0572, 0.4364, 0.4732], ["B", 0.4485, 0.618, 0.5682], ["B", 0.6791, 0.5979, 0.7438], ["B", 0.5223, 0.7885, 0.6544], ["O", 0.1764, 0.1541, 0.9082], ["O", 0.5899, 0.4056, 0.5712], ["O", 0.6488, 0.9852, 0.8836], ["B", 0.2791, 0.483, 0.7832], ["O", 0.6358, 0.4275, 0.5071], ["O", 0.7469, 0.7654, 0.5664], ["O", 0.5082, 0.0462, 0.4965], ["N", 0.2641, 0.723, 0.8153], ["B", 0.2013, 0.6923, 0.848], ["N", 0.539, 0.5912, 0.9837], ["B", 0.3804, 0.1144, 0.5749], ["B", 0.3124, 0.7527, 0.6444], ["O", 0.8248, 0.0316, 0.5597], ["O", 0.94, 0.6096, 0.673], ["B", 0.7288, 0.3637, 0.824], ["B", 0.9944, 0.3794, 0.7854], ["B", 0.0639, 0.337, 0.4891], ["B", 0.2347, 0.3762, 0.6759], ["O", 0.8328, 0.0509, 0.8773], ["O", 0.3699, 0.7918, 0.9249], ["O", 0.206, 0.8873, 0.4958], ["N", 0.4128, 0.8812, 0.9846], ["B", 0.4239, 0.4843, 0.8451], ["N", 0.5809, 0.6882, 0.6591], ["O", 0.2782, 0.1541, 0.5786], ["N", 0.625, 0.1549, 0.4602], ["B", 0.0117, 0.9662, 0.7058], ["O", 0.6014, 0.8939, 0.7703], ["O", 0.9441, 0.536, 0.8578]]}, "structure_after_r2scan": {"lattice_angstrom": [[12.219, 0.0, 0.0], [0.0, 12.219, 0.0], [0.0, 0.0, 35.291]], "sites_fractional": [["In", 0.9804, 0.9851, 0.4331], ["In", 0.2421, 0.2823, 0.4314], ["In", 0.026, 0.5211, 0.4292], ["In", 0.2541, 0.736, 0.4215], ["In", 0.5172, 0.0412, 0.4301], ["In", 0.738, 0.2384, 0.4391], ["In", 0.5002, 0.4964, 0.4317], ["In", 0.7596, 0.7631, 0.4377], ["As", 0.1222, 0.3849, 0.3822], ["As", 0.3602, 0.1344, 0.392], ["As", 0.1223, 0.8744, 0.3889], ["As", 0.385, 0.6157, 0.3834], ["As", 0.629, 0.3717, 0.392], ["As", 0.8687, 0.1245, 0.3919], ["As", 0.6205, 0.8774, 0.3946], ["As", 0.8706, 0.6263, 0.3936], ["In", 0.9943, 0.2443, 0.3465], ["In", 0.2487, 0.9999, 0.3463], ["In", 0.9977, 0.7476, 0.3465], ["In", 0.252, 0.5017, 0.342], ["In", 0.4982, 0.2512, 0.3477], ["In", 0.7488, 0.9986, 0.3476], ["In", 0.5057, 0.7557, 0.3458], ["In", 0.7491, 0.498, 0.3474], ["As", 0.125, 0.125, 0.3029], ["As", 0.375, 0.375, 0.3029], ["As", 0.125, 0.625, 0.3029], ["As", 0.375, 0.875, 0.3029], ["As", 0.625, 0.125, 0.3029], ["As", 0.875, 0.375, 0.3029], ["As", 0.625, 0.625, 0.3029], ["As", 0.875, 0.875, 0.3029], ["In", 0.0, 0.0, 0.2597], ["In", 0.25, 0.25, 0.2597], ["In", 0.0, 0.5, 0.2597], ["In", 0.25, 0.75, 0.2597], ["In", 0.5, 0.0, 0.2597], ["In", 0.75, 0.25, 0.2597], ["In", 0.5, 0.5, 0.2597], ["In", 0.75, 0.75, 0.2597], ["As", 0.125, 0.375, 0.2164], ["As", 0.375, 0.125, 0.2164], ["As", 0.125, 0.875, 0.2164], ["As", 0.375, 0.625, 0.2164], ["As", 0.625, 0.375, 0.2164], ["As", 0.875, 0.125, 0.2164], ["As", 0.625, 0.875, 0.2164], ["As", 0.875, 0.625, 0.2164], ["In", 0.0, 0.25, 0.1731], ["In", 0.25, 0.0, 0.1731], ["In", 0.0, 0.75, 0.1731], ["In", 0.25, 0.5, 0.1731], ["In", 0.5, 0.25, 0.1731], ["In", 0.75, 0.0, 0.1731], ["In", 0.5, 0.75, 0.1731], ["In", 0.75, 0.5, 0.1731], ["As", 0.125, 0.125, 0.1298], ["As", 0.375, 0.375, 0.1298], ["As", 0.125, 0.625, 0.1298], ["As", 0.375, 0.875, 0.1298], ["As", 0.625, 0.125, 0.1298], ["As", 0.875, 0.375, 0.1298], ["As", 0.625, 0.625, 0.1298], ["As", 0.875, 0.875, 0.1298], ["In", 0.9983, 0.0014, 0.0873], ["In", 0.2427, 0.2596, 0.0865], ["In", 0.0012, 0.4966, 0.0846], ["In", 0.2341, 0.7602, 0.0881], ["In", 0.5094, 0.9946, 0.0863], ["In", 0.7465, 0.2532, 0.0862], ["In", 0.5062, 0.4934, 0.0874], ["In", 0.7592, 0.7443, 0.0849], ["As", 0.1429, 0.3967, 0.0384], ["As", 0.3838, 0.1349, 0.048], ["As", 0.1135, 0.8766, 0.0395], ["As", 0.3602, 0.6186, 0.0538], ["As", 0.6376, 0.3867, 0.0395], ["As", 0.8652, 0.1155, 0.0434], ["As", 0.6342, 0.8684, 0.0408], ["As", 0.8756, 0.6174, 0.0367], ["In", 0.0126, 0.2466, 0.0148], ["In", 0.2893, 0.9755, 0.0147], ["In", 0.0078, 0.7383, 0.9907], ["In", 0.3466, 0.5023, 0.9927], ["In", 0.5125, 0.2485, 0.0032], ["In", 0.7898, 0.9537, 0.9959], ["In", 0.4815, 0.74, 0.0093], ["In", 0.6944, 0.5664, 0.9929], ["O", 0.3102, 0.8739, 0.875], ["O", 0.1543, 0.2117, 0.6277], ["B", 0.8619, 0.6258, 0.6563], ["O", 0.1247, 0.5908, 0.8412], ["B", 0.3629, 0.4034, 0.4922], ["B", 0.0825, 0.0461, 0.8202], ["O", 0.7583, 0.9877, 0.7562], ["B", 0.1659, 0.9837, 0.4952], ["N", 0.1086, 0.3356, 0.5772], ["B", 0.8181, 0.6899, 0.5832], ["O", 0.4563, 0.7723, 0.802], ["N", 0.5025, 0.6191, 0.4723], ["B", 0.5108, 0.0988, 0.6307], ["O", 0.1227, 0.3858, 0.687], ["O", 0.8459, 0.3554, 0.8389], ["O", 0.7837, 0.6911, 0.6763], ["N", 0.341, 0.5486, 0.5679], ["B", 0.3062, 0.3558, 0.8439], ["B", 0.608, 0.4464, 0.785], ["O", 0.0441, 0.6069, 0.902], ["N", 0.9796, 0.3104, 0.5177], ["O", 0.6055, 0.5497, 0.7705], ["B", 0.1386, 0.7583, 0.5456], ["O", 0.114, 0.1011, 0.5726], ["B", 0.6715, 0.6235, 0.9082], ["B", 0.3124, 0.2762, 0.9525], ["B", 0.8035, 0.7416, 0.9495], ["O", 0.3887, 0.8827, 0.5134], ["N", 0.3276, 0.451, 0.8206], ["O", 0.8398, 0.5111, 0.6558], ["B", 0.841, 0.8715, 0.497], ["B", 0.2099, 0.6531, 0.7864], ["N", 0.0892, 0.8741, 0.6901], ["O", 0.8686, 0.8941, 0.8357], ["N", 0.6765, 0.5997, 0.5164], ["B", 0.731, 0.0722, 0.8886], ["O", 0.5669, 0.8796, 0.84], ["B", 0.5898, 0.4797, 0.5954], ["B", 0.4374, 0.9801, 0.5234], ["O", 0.8592, 0.6422, 0.5443], ["B", 0.9422, 0.1123, 0.9508], ["B", 0.1644, 0.3141, 0.6113], ["B", 0.2112, 0.9376, 0.7861], ["B", 0.6025, 0.0938, 0.4968], ["O", 0.1353, 0.9444, 0.6246], ["O", 0.9567, 0.7412, 0.8045], ["B", 0.7556, 0.4504, 0.6424], ["N", 0.1384, 0.6613, 0.5251], ["B", 0.0551, 0.3471, 0.7098], ["O", 0.4605, 0.1617, 0.6044], ["B", 0.2826, 0.0156, 0.7276], ["B", 0.8746, 0.816, 0.807], ["O", 0.984, 0.1263, 0.6227], ["O", 0.5607, 0.1867, 0.7794], ["B", 0.0818, 0.9061, 0.5926], ["N", 0.3496, 0.2332, 0.9175], ["B", 0.5433, 0.842, 0.804], ["O", 0.2775, 0.0795, 0.6946], ["B", 0.8935, 0.9972, 0.8479], ["O", 0.8449, 0.3283, 0.4684], ["N", 0.0261, 0.1801, 0.9578], ["B", 0.714, 0.4892, 0.5129], ["B", 0.9694, 0.1245, 0.6612], ["O", 0.5999, 0.1711, 0.9625], ["B", 0.8593, 0.0186, 0.7427], ["N", 0.5625, 0.578, 0.912], ["N", 0.3077, 0.7161, 0.486], ["N", 0.659, 0.5009, 0.6271], ["O", 0.2264, 0.3889, 0.6308], ["B", 0.1407, 0.2483, 0.8196], ["B", 0.3027, 0.8325, 0.498], ["B", 0.1588, 0.888, 0.6566], ["O", 0.1274, 0.7098, 0.9517], ["B", 0.6317, 0.1599, 0.8075], ["B", 0.2979, 0.7811, 0.8974], ["O", 0.1256, 0.6731, 0.7056], ["O", 0.2697, 0.4491, 0.5096], ["O", 0.149, 0.5694, 0.5861], ["N", 0.142, 0.8435, 0.5659], ["O", 0.7891, 0.8108, 0.7824], ["O", 0.7848, 0.5444, 0.7465], ["B", 0.2108, 0.1127, 0.5533], ["O", 0.7676, 0.9642, 0.4971], ["O", 0.1257, 0.7201, 0.776], ["O", 0.8677, 0.667, 0.6142], ["B", 0.3872, 0.0438, 0.693], ["O", 0.8606, 0.0512, 0.9517], ["N", 0.0676, 0.3179, 0.8025], ["O", 0.1445, 0.1362, 0.8155], ["O", 0.3806, 0.5384, 0.9377], ["B", 0.6147, 0.2024, 0.926], ["B", 0.7525, 0.0235, 0.5295], ["O", 0.7685, 0.7674, 0.498], ["B", 0.5931, 0.6011, 0.629], ["N", 0.9709, 0.6235, 0.746], ["B", 0.3438, 0.467, 0.54], ["O", 0.6656, 0.0962, 0.5288], ["O", 0.4208, 0.7859, 0.6393], ["B", 0.038, 0.325, 0.551], ["N", 0.9836, 0.3074, 0.7356], ["B", 0.7178, 0.8903, 0.7706], ["B", 0.1292, 0.6719, 0.9152], ["B", 0.3462, 0.7855, 0.8066], ["B", 0.0145, 0.6434, 0.7072], ["B", 0.4867, 0.5696, 0.9424], ["B", 0.347, 0.3321, 0.7287], ["B", 0.8792, 0.3609, 0.5029], ["B", 0.5573, 0.9776, 0.6568], ["O", 0.3908, 0.9798, 0.7261], ["O", 0.2052, 0.2558, 0.9644], ["O", 0.1507, 0.6308, 0.4547], ["O", 0.9315, 0.9421, 0.7292], ["N", 0.4726, 0.6616, 0.5325], ["O", 0.3247, 0.9674, 0.9335], ["O", 0.8882, 0.8611, 0.4579], ["B", 0.6122, 0.9776, 0.8487], ["N", 0.0773, 0.0367, 0.4763], ["B", 0.8897, 0.5424, 0.7585], ["O", 0.4291, 0.0239, 0.558], ["O", 0.0044, 0.5197, 0.5457], ["B", 0.0402, 0.5676, 0.8652], ["N", 0.4375, 0.4046, 0.5239], ["B", 0.0854, 0.1438, 0.6078], ["B", 0.9049, 0.9362, 0.5583], ["N", 0.9271, 0.4539, 0.7851], ["B", 0.5747, 0.5696, 0.8712], ["B", 0.1345, 0.1936, 0.9427], ["O", 0.9188, 0.8719, 0.5268], ["O", 0.7068, 0.1668, 0.907], ["B", 0.5529, 0.4015, 0.5322], ["B", 0.6791, 0.6828, 0.6851], ["N", 0.7647, 0.3339, 0.6438], ["N", 0.9028, 0.2047, 0.6807], ["O", 0.0219, 0.0527, 0.6837], ["B", 0.7502, 0.6927, 0.5296], ["N", 0.5269, 0.5818, 0.5955], ["N", 0.2161, 0.7016, 0.8887], ["O", 0.2911, 0.6474, 0.6239], ["N", 0.138, 0.2414, 0.4762], ["O", 0.576, 0.8737, 0.6669], ["O", 0.2255, 0.2816, 0.8451], ["B", 0.505, 0.273, 0.7644], ["B", 0.8988, 0.5379, 0.5369], ["N", 0.2363, 0.801, 0.6637], ["B", 0.017, 0.6935, 0.775], ["O", 0.378, 0.3343, 0.9775], ["N", 0.4066, 0.36, 0.8675], ["O", 0.6047, 0.0348, 0.6262], ["B", 0.0965, 0.577, 0.5528], ["B", 0.9217, 0.2102, 0.7223], ["O", 0.3749, 0.3818, 0.4547], ["O", 0.3179, 0.07, 0.8768], ["B", 0.911, 0.4411, 0.8267], ["B", 0.5638, 0.6245, 0.5083], ["O", 0.646, 0.6693, 0.7222], ["B", 0.2588, 0.5867, 0.5939], ["N", 0.8626, 0.8168, 0.9674], ["B", 0.3183, 0.9706, 0.894], ["O", 0.6182, 0.0577, 0.8222], ["O", 0.5242, 0.3798, 0.7744], ["N", 0.828, 0.4588, 0.5198], ["B", 0.3636, 0.8707, 0.9505], ["O", 0.9723, 0.9274, 0.5889], ["B", 0.1371, 0.1312, 0.4886], ["B", 0.441, 0.2909, 0.8972], ["O", 0.3033, 0.8796, 0.7922], ["O", 0.2328, 0.5568, 0.769], ["O", 0.9814, 0.0557, 0.836], ["O", 0.5484, 0.2769, 0.9071], ["B", 0.1933, 0.6583, 0.4891], ["N", 0.2187, 0.0746, 0.5145], ["O", 0.4262, 0.2536, 0.7384], ["N", 0.3231, 0.3592, 0.6917], ["O", 0.7153, 0.2229, 0.8213], ["N", 0.4721, 0.0554, 0.6666], ["B", 0.1494, 0.7699, 0.6904], ["O", 0.6809, 0.6165, 0.8685], ["O", 0.6913, 0.4161, 0.8082], ["O", 0.2025, 0.9977, 0.753], ["O", 0.5096, 0.5302, 0.8438], ["O", 0.2906, 0.3763, 0.7594], ["O", 0.1266, 0.9462, 0.8114], ["B", 0.2791, 0.1539, 0.8993], ["B", 0.8334, 0.2738, 0.6609], ["N", 0.7431, 0.6564, 0.9383], ["B", 0.4157, 0.6642, 0.496], ["O", 0.8863, 0.1294, 0.7453], ["O", 0.067, 0.4267, 0.4719], ["B", 0.4482, 0.6068, 0.568], ["B", 0.6823, 0.5917, 0.7466], ["B", 0.5243, 0.78, 0.6541], ["O", 0.1707, 0.1424, 0.9111], ["O", 0.5898, 0.3993, 0.5686], ["O", 0.6494, 0.9939, 0.8848], ["B", 0.2854, 0.4653, 0.7822], ["O", 0.6321, 0.4109, 0.5038], ["O", 0.7313, 0.7426, 0.5669], ["O", 0.5066, 0.0223, 0.4958], ["N", 0.276, 0.6949, 0.8186], ["B", 0.2089, 0.6652, 0.8498], ["N", 0.5245, 0.5869, 0.9823], ["B", 0.3974, 0.1184, 0.5767], ["B", 0.317, 0.7427, 0.642], ["O", 0.8202, 0.0118, 0.5598], ["O", 0.9679, 0.6414, 0.6731], ["B", 0.7489, 0.3296, 0.822], ["B", 0.9966, 0.3592, 0.7763], ["B", 0.0629, 0.3251, 0.4865], ["B", 0.2357, 0.3766, 0.6694], ["O", 0.8325, 0.054, 0.8742], ["O", 0.3603, 0.7755, 0.9297], ["O", 0.2071, 0.8814, 0.4865], ["N", 0.3969, 0.8733, 0.9883], ["B", 0.4253, 0.4567, 0.8438], ["N", 0.5897, 0.6836, 0.6566], ["O", 0.2986, 0.1643, 0.5696], ["N", 0.6155, 0.1452, 0.4616], ["B", 0.0131, 0.9536, 0.7018], ["O", 0.6083, 0.8707, 0.7741], ["O", 0.9532, 0.5054, 0.855]]}, "definitions": "The barrier for holes is the channel's valence edge less the insulator's, and that for electrons is the insulator's conduction edge less the channel's. By our own rule, the glass's valence edge passes over one filled level for every 20 anions, which in oxides usually puts it 0.2 to 0.7 eV under the highest, and with nitrogen can put it further. Its conduction edge passes over up to as many empty levels that are spread over fewer than ten atoms.", "notes_on_the_results": {"why_null": "Most of this design's stacks have no gap, so charge can cross their interfaces and pin the line-up. The mean barriers are left null, as are those of each stack with no gap."}, "run_times": ["r²SCAN and HSE06 on the channel's crystal in our DFT code (8 atoms): 52 s on 16 vCPUs (AMD EPYC).", "melt, quench and vibrations of the glass with PET-MAD, 6 runs (136 atoms): 3,403 to 3,578 s each on 4 vCPUs (AMD EPYC).", "r²SCAN relaxation of the glass in our DFT code, 6 runs (136 atoms): 225 to 454 s each on 16 vCPUs (AMD EPYC).", "levels of the glass in our DFT code, once with HSE06 and twice with dielectric-dependent PBE0, 6 runs (136 atoms): 219 to 426 s each on 16 vCPUs (AMD EPYC, Intel Xeon).", "melt and quench of the insulator on the channel with PET-MAD, 10 runs (308 atoms): 629 to 2,347 s each on 16 vCPUs (AMD EPYC, Intel Xeon).", "r²SCAN relaxation of the stack in our DFT code, 10 runs (308 atoms): 593 to 1,280 s each on 16 vCPUs (Intel Xeon)."]}